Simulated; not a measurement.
{"formula": "V2H", "space_group": "I4_1/amd", "property": "phonon-limited electrical resistivity", "method": {"name": "Harmonic phonons and their coupling to the electrons by linear response in r²SCAN, without spin–orbit coupling, and then the Boltzmann equation, whose result our own script scales to the converged plasma energy", "program": "dft", "known_error": "In our tests it gave 0.35 to 1.6 times the measured resistivities of 37 compounds, and typically 0.85 times."}, "notes": ["The mesh of phonons stands for a supercell 16 Å wide. The electrons' smearing of 0.4 eV, with which the phonons were calculated, can hide a weak charge-density wave. For the sums over the Fermi surface, the phonons and their coupling were interpolated onto a much denser mesh.", "The resistivity that is given without an axis is the inverse of the conductivity's mean over directions, the mean free path is a mean too, and the plasma energy a root mean square.", "Spin fluctuations are left out, and if they are strong here they would add to the resistivity.", "In our tests on 20 superconductors, λ in r²SCAN was typically 1.5 times the value inferred from experiment.", "The remaining notes are on the crystal's structure and ground state.", "A real form can lie above another if it is made at high pressure or temperature. DFT can also misrank two forms, as r²SCAN puts rutile above anatase, and hcp Co above bcc."], "caution": "The crystal's structure or ground state is in some doubt; see the notes after the results.", "values": {"resistivity_300K_microohm_cm": 26, "resistivity_by_axis_300K_microohm_cm": {"a": 23, "c": 32}, "resistivity_rise_300K_percent_per_K": 0.41, "resistivity_77K_microohm_cm": 2.4, "resistivity_of_8nm_wire_along_best_of_three_axes_300K_microohm_cm": 32, "current_weighted_mean_free_path_300K_nm": 3.7, "drude_lifetime_300K_fs": 7.1, "electronic_thermal_conductivity_by_wiedemann_franz_300K_W_per_m_K": 29, "plasma_energy_eV": 5.2, "plasma_energy_by_axis_eV": {"a": 5.5, "c": 4.5}, "root_mean_square_fermi_speed_1e6_m_per_s": 0.37, "states_of_both_spins_at_fermi_level_per_eV_per_atom": 0.7, "electron_phonon_coupling_lambda": 0.67, "transport_electron_phonon_coupling": 0.67, "phonon_energy_below_which_half_of_the_transport_coupling_lies_meV": 28, "phonon_energy_below_which_half_of_the_resistivity_at_77K_lies_meV": 21}, "structure": {"origin_choice": 2, "cell": {"a": 5.855, "c": 6.645}, "sites": [["V", "16h", 0, 0.0019, 0.7318], ["H", "8c", 0, 0, 0]], "relaxed_in": "r²SCAN", "starting_structure": "a calculated one from the Materials Project"}, "ground_state": {"method": "r²SCAN", "program": "dft", "energy_above_hull_meV_per_atom": 9, "magnetic_order": "none"}, "notes_on_the_results": {"notes": ["In μΩ cm, the resistivity is 1207 times the transport coupling, λ_tr, over the square of the plasma energy in eV, times 0.89 for how fully 300 K excites the phonons, and times 0.96 for the rest: the current favours the states that scatter least, and the bands change within kT of the Fermi level. The rise with temperature and the value at 77 K are by Ziman's formula, which at 77 K lay 10 to 80% above the full Boltzmann equation in our tests.", "The wire is a square one along a, the best of three directions at right angles, whose walls scatter every electron diffusely. Wires in other directions may differ: in our two tests on cubic metals, they gave up to 7% more in NiAl, and about twice as much in ReO₃.", "The mean free path isn't scaled to the converged plasma energy, and its convergence with the mesh for the Fermi surface wasn't checked. With an eighth of the points on the mesh for the Fermi surface, the resistivity comes out within 1%, and the wire's differs by under 1%. The full mesh's density of states is within 3% of the converged one. There were 2 runs, in which the phonons' mesh, the k-points and the Fermi surface's mesh stood for supercells of the following widths. At 13, 40 and 80 Å, the softest phonons depended much on their interpolation, and λ was 0.67. The run at 16, 32 and 96 Å gave this result. At q = (0.5, 0, 0.5) in the reciprocal axes of the cell that is given, where a distortion would double the primitive cell, the phonons are merely interpolated, so an instability there could be missed. Plainly interpolated, some phonons would be imaginary, and only their correction on a finer mesh of k-points makes them real, so λ is rougher than usual.", "The remaining notes are on the crystal's structure and ground state.", "The crystal lies 9 meV per atom above another structure of this formula, one built by analogy with a form of Ta₂H, in space group C222."]}, "run_times": {"this_property": ["r²SCAN single point, 2 runs (12 atoms): 8 s (72 k-points) and 13 s (720 k-points) on 4 vCPUs (Intel Xeon).", "r²SCAN relaxation, 2 runs (12 atoms): 10 s (7×7×7 k-mesh, 6 steps) and 11 s (720 k-points, 5 steps) on 16 vCPUs (Intel Xeon).", "r²SCAN DFPT electron–phonon coupling with its ground state, Boltzmann resistivity and Eliashberg equations, 2 runs (12 atoms): 12 min (6×6×6 k-mesh, 3×3×3 q-mesh, 18×18×18 fine k- and q-mesh) and 36 min (432 k-points, 16-point q-mesh, 3,456-point fine k- and q-mesh) on 60 vCPUs (AMD EPYC).", "Together these used 48 vCPU-hours."]}}